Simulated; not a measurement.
{"formula": "RbYZnS3", "space_group": "Cmcm", "property": "band gap", "method": {"name": "HSE06, without phonons or spin–orbit coupling, but for the values that name the coupling", "program": "dft", "known_error": "In our tests on 150 semiconductors to which it gave 1 to 4 eV, HSE06 missed the measured gap by 0.3 eV on average, and was up to about 1 eV too narrow in ionic ones."}, "notes": ["Coordinates of k are in the reciprocal axes of the conventional cell."], "structure": {"cell": {"a": 3.975, "b": 14.489, "c": 10.507}, "sites": [["Rb", "4c", 0, 0.2591, 0.25], ["Y", "4a", 0, 0, 0], ["Zn", "4c", 0, 0.5404, 0.25], ["S", "4c", 0, 0.944, 0.25], ["S", "8f", 0, 0.3782, 0.5625]], "relaxed_in": "r²SCAN+rVV10", "starting_structure": "a calculated one, made by putting other elements into a structure from the Materials Project or the Crystallography Open Database and relaxing it with the learned potential PET-OMat"}, "values": {"band_gap_eV": 3.64, "gap_type": "indirect", "valence_top_at": "Γ", "conduction_bottom_at": "zone-boundary point k = (0, 1, 0)", "least_direct_gap_eV": 3.75, "least_direct_gap_at": "zone-boundary point k = (0, 1, 0)", "band_gap_with_spin_orbit_eV": 3.63}, "ground_state": {"method": "r²SCAN+rVV10", "program": "dft", "energy_above_hull_meV_per_atom": 8, "band_gap_eV": 3.01, "magnetic_order": "none"}, "notes_on_the_results": {"notes": ["The gap with spin–orbit coupling is HSE06's, less the 0.01 eV that the coupling takes from the gap in r²SCAN on this structure."]}, "run_times": {"this_property": ["HSE06 single point with band energies (12 atoms, 24 k-points, bands at 4 k-points): 12 s on 16 vCPUs (AMD EPYC).", "r²SCAN single point, 2 runs (12 atoms): 9 s (48 k-points) and 20 s (144 k-points) on 4 vCPUs (Intel Xeon).", "r²SCAN single point with band energies (12 atoms, 48 k-points, bands at 66 k-points): 10 s on 16 vCPUs (Intel Xeon).", "r²SCAN single point with band energies, 2 runs (12 atoms, 48 k-points): 9 s (bands at 7 k-points) and 12 s (bands at 16 k-points) on 4 vCPUs (Intel Xeon).", "r²SCAN+SOC single point with band energies (12 atoms, 48 k-points, with a search for the band edges over many further k-points): 15 s on 16 vCPUs (Intel Xeon).", "Together these used 13 vCPU-minutes.", "Of these, the runs added for a study of the band edges with spin–orbit coupling (methods run: r²SCAN, r²SCAN+SOC) used 10 vCPU-minutes.", "A calculation may also rest on runs that weren't added for it."]}}